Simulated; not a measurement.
{"material": "ZrO2 with Ce on 6.25% of the cation sites, as a (111) film at 0% biaxial strain", "series": ["Fluorite oxides with 2 Ce on cation sites, in a cell of 32 formula units, as a (111) film at 0% strain: the host changes", "ZrO2 with 2 X on cation sites, in a cell of 32 formula units, as a (111) film at 0% strain: the element X changes", "ZrO2 with n Ce on cation sites, in a cell of 32 formula units, as a (111) film at 0% strain: the number n changes", "ZrO2 with 2 Ce on cation sites, in a cell of 32 formula units, as a (111) film: the strain changes"], "method": "Plane-wave PAW DFT in our DFT code, with static nuclei, in a neutral periodic cell of 32 formula units, Zr30Ce2O64. Structures were searched with the learned potential PET-MAD, which also proposed the steps, and relaxed on r²SCAN+rVV10's forces at the k-point (¼, ¼, ¼). Values in r²SCAN, PBEsol and LDA are each relaxed again in that functional, on its own lattice, and HSE06's are single points on the r²SCAN+rVV10 structures. Energies, gaps and charges are taken on four k-points that include Γ, after a search for lower electronic states, which also tries spin in the main method, and in the others if the gap is narrow. A gap is between the last filled and the first empty level there, a defect's included. The smooth cutoff is centred at 570 eV, or 510 eV in HSE06. The film is a bulk cell with no surfaces, whose plane is held at this strain from the same composition's stress-free polar phase (positive is tensile). It can stretch and shear out of that plane. The polar phase's long axis is a, its polar and spacer layers alternate along b, and its polar axis is c. Space groups are those of the pure oxides. The starting state was tested for a plateau by relaxing its atoms further, towards 0.001 eV/Å, and then its cell if they moved, and any fall of over 0.5 meV per formula unit was kept. The reversed states and any minimum on a route weren't tested so. The cations are in one fixed quasi-random arrangement. Coordinations are Hoppe's effective ones, with their weighted bond lengths. The dopants' and vacancies' sites aren't searched again in the reversed state, so it can differ in energy. Uniform reversal is a climbing elastic band on which the rows of anions along c are held in step, as is the ions' net shift along a and b. The atoms are otherwise free. A barrier is its top over the starting state. That top wasn't tested for a second unstable direction, so a lower way may lie beside it. The polarisation is half the charge that a reversal moves along c, by Berry phases. Those phases, and the images' and the reversed state's energies, are at (¼, ¼, ¼). The steepest slope is the field along c at which the band's own path would run downhill throughout. Nothing is relaxed in a field, so it only estimates the intrinsic coercive field. Real films switch by nuclei and moving walls, at lower fields. The free path holds no atoms, and its barrier depends on the cell's size. It was searched with PET-MAD, on which its way between the saddles rests. The other methods have only the saddle that is highest in the main one.", "known_errors": ["The checks against measurements give mean differences, for r²SCAN+rVV10 unless another method is named. Our marks were set beforehand. A value's is in brackets, and changes between compositions or stresses have to be within 50% of their size, with 80% going the right way.", "The polarisation by the tetragonal route, against spontaneous ones inferred from Y-doped HfO2 films: 12% off on 3 values (mark 20%). This met our marks.", "That polarisation, against √3 times the remanent one of (111) HfO2 films with Ce, Y or Zr: 2.1 times as large on 5 values (mark 20%); the changes are 46% off; 2 of 2 go the right way. This missed our marks. A remanent value counts only the part of a film that is polar and switches.", "The steepest slope of a uniform reversal's energy against its polarisation, on the route where it's least, against the coercive fields along c of (111) HfO2 films with Ce, Y or Zr: 7.7 times as large on 5 values (mark 50%). This missed our marks. Films switch by nuclei and moving walls.", "Barriers have no measured values. Other dopants weren't checked, nor the effects of vacancies or strain.", "VASP's r²SCAN+rVV10 differs by 4% on 22 barriers (of 74 meV per formula unit on average).", "In undoped crystals, on 24 barriers (of 106 meV per formula unit on average), the differences from the RPA are 5% for r²SCAN+rVV10, 7% for r²SCAN, 5% for PBEsol, 9% for LDA and 12% for HSE06.", "The free path is searched twice, the second time harder, and the lower sound one is kept. ", "Our DFT code warns that the Berry phases' mesh is coarse, but 2×2×4 k-points changed 15 polarisations by 0.3% at most.", "Another quasi-random arrangement of the dopants changed 48 uniform barriers by 11% on average, and 37 meV per formula unit at most."], "starting_state": {"r²SCAN+rVV10": {"a_b_c_A": [5.285, 5.092, 5.114], "volume_per_cation_site_A3": 34.41, "by_element": {"Ce": {"coordination": 6.7, "bond_A": 2.266, "bader_charge_e": 2.41}, "Zr": {"coordination": 6.7, "bond_A": 2.149, "bader_charge_e": 2.69}, "O": {"coordination": 3.4, "bond_A": 2.153, "bader_charge_e": -1.34}}, "mean_anion_shifts_from_fluorite_A": {"tetragonal_along_a": 0.352, "polar_along_c": 0.277, "antipolar_along_c": 0.273}, "mean_stress_in_the_plane_GPa": 0.2}, "gap_eV": {"r²SCAN+rVV10": 2.36, "HSE06": 3.97}}, "uniform_reversal": {"by the tetragonal structure": {"motion": "The threefold oxygens go back through their fluorite sites, and the same layers end polar.", "barrier_meV_per_formula_unit": {"r²SCAN+rVV10": 34.0, "r²SCAN": 33.1, "PBEsol": 32.3, "HSE06": 32.5}, "polarisation_uC_per_cm2": {"r²SCAN+rVV10": 50.9, "r²SCAN": 48.8, "PBEsol": 51.5, "LDA": 53.2}, "steepest_slope_as_a_field_there_and_back_MV_per_cm": {"r²SCAN+rVV10": [8.7, 8.6], "r²SCAN": [8.5, 8.4], "PBEsol": [8.4, 8.4], "LDA": [8.2, 8.2]}, "reversed_state's_energy_meV_per_formula_unit": {"r²SCAN+rVV10": 2.7, "r²SCAN": 2.7, "PBEsol": 2.4, "LDA": 2.6}, "r²SCAN+rVV10": {"tetragonal_minimum": "yes", "polarisation_normal_to_the_film_uC_per_cm2": 29.7, "anions'_mean_travel_against_the_cations_A": 0.558, "effective_charge_of_an_anion_over_that_travel_e": -1.96, "images": {"charge_switched_uC_per_cm2": [0.0, 6.9, 13.7, 20.6, 26.7, 38.0, 50.6, 63.7, 75.5, 81.3, 88.0, 94.9, 101.9], "energy_meV_per_formula_unit": [0.0, 5.6, 17.7, 28.5, 31.7, 24.5, 17.5, 25.4, 33.9, 31.0, 20.9, 8.6, 2.7], "largest_force_left_eV_per_A": 0.03}}, "top": {"r²SCAN+rVV10": {"a_b_c_A": [5.267, 5.103, 5.114], "angles_deg": [89.8, 90.2, 90.1], "volume_per_cation_site_A3": 34.36, "by_element": {"Ce": {"coordination": 7.1, "bond_A": 2.28, "bader_charge_e": 2.42}, "Zr": {"coordination": 6.3, "bond_A": 2.138, "bader_charge_e": 2.69}, "O": {"coordination": 3.2, "bond_A": 2.145, "bader_charge_e": -1.34}}, "mean_anion_shifts_from_fluorite_A": {"tetragonal_along_a": 0.301, "polar_along_c": -0.127, "antipolar_along_c": -0.097}, "mean_stress_in_the_plane_GPa": -0.7}, "gap_eV": {"r²SCAN+rVV10": 2.59, "HSE06": 4.16}}}, "with the layers changing roles": {"motion": "The spacer layers turn polar as the polar ones turn into spacers. Halfway is the Pbcn structure, or the tetragonal one where the antipolar shift vanishes.", "barrier_meV_per_formula_unit": {"r²SCAN+rVV10": 32.1, "r²SCAN": 31.5, "PBEsol": 30.6, "LDA": 26.6, "HSE06": 31.3}, "polarisation_uC_per_cm2": {"r²SCAN+rVV10": 50.7, "r²SCAN": 48.6, "PBEsol": 51.3, "LDA": 52.9}, "steepest_slope_as_a_field_there_and_back_MV_per_cm": {"r²SCAN+rVV10": [8.9, 8.9], "r²SCAN": [8.3, 8.3], "PBEsol": [8.6, 8.6], "LDA": [8.3, 8.3]}, "reversed_state's_energy_meV_per_formula_unit": {"r²SCAN+rVV10": 0.0, "r²SCAN": 0.0, "PBEsol": 0.0, "LDA": 0.0}, "antipolar_shift_near_halfway_A": {"r²SCAN+rVV10": 0.01, "r²SCAN": 0.01, "PBEsol": 0.01, "LDA": 0.02}, "r²SCAN+rVV10": {"polarisation_normal_to_the_film_uC_per_cm2": 29.6, "anions'_mean_travel_against_the_cations_A": 0.555, "effective_charge_of_an_anion_over_that_travel_e": -1.96, "images": {"charge_switched_uC_per_cm2": [0.0, 7.9, 16.1, 26.8, 31.0, 37.3, 44.1, 56.6, 66.0, 74.6, 84.4, 93.1, 101.5], "energy_meV_per_formula_unit": [0.0, 7.2, 22.5, 32.1, 30.8, 26.0, 20.5, 19.8, 27.4, 32.1, 23.9, 8.1, 0.0], "largest_force_left_eV_per_A": 0.04}}, "top": {"r²SCAN+rVV10": {"a_b_c_A": [5.262, 5.109, 5.119], "angles_deg": [89.7, 90.2, 90.1], "volume_per_cation_site_A3": 34.4, "by_element": {"Ce": {"coordination": 7.2, "bond_A": 2.284, "bader_charge_e": 2.42}, "Zr": {"coordination": 6.3, "bond_A": 2.139, "bader_charge_e": 2.69}, "O": {"coordination": 3.2, "bond_A": 2.146, "bader_charge_e": -1.34}}, "mean_anion_shifts_from_fluorite_A": {"tetragonal_along_a": 0.3, "polar_along_c": -0.122, "antipolar_along_c": 0.092}, "mean_stress_in_the_plane_GPa": -0.1}, "gap_eV": {"r²SCAN+rVV10": 2.6, "HSE06": 4.14}}}, "across the cation planes": {"motion": "The threefold oxygens go on through a plane of cations, by the Pbcm structure. That moves charge the opposite way to the other two routes.", "barrier_meV_per_formula_unit": {"r²SCAN+rVV10": 132.7, "r²SCAN": 144.8, "PBEsol": 137.6, "LDA": 137.2, "HSE06": 165.1}, "polarisation_uC_per_cm2": {"r²SCAN+rVV10": 68.2, "r²SCAN": 69.7, "PBEsol": 68.2, "LDA": 68.3}, "steepest_slope_as_a_field_there_and_back_MV_per_cm": {"r²SCAN+rVV10": [13.5, 13.5], "r²SCAN": [14.3, 14.3], "PBEsol": [14.1, 14.1], "LDA": [14.6, 14.7]}, "reversed_state's_energy_meV_per_formula_unit": {"r²SCAN+rVV10": -0.1, "r²SCAN": -0.1, "PBEsol": -0.1, "LDA": -0.1}, "r²SCAN+rVV10": {"polarisation_normal_to_the_film_uC_per_cm2": 39.7, "anions'_mean_travel_against_the_cations_A": 0.721, "effective_charge_of_an_anion_over_that_travel_e": -2.03, "images": {"charge_switched_uC_per_cm2": [0.0, 8.4, 19.4, 33.7, 50.2, 68.1, 85.5, 101.9, 116.5, 127.8, 136.3], "energy_meV_per_formula_unit": [0.0, 7.7, 33.2, 74.0, 115.0, 132.4, 116.3, 77.1, 35.2, 8.1, -0.1], "largest_force_left_eV_per_A": 0.04}}, "top": {"r²SCAN+rVV10": {"a_b_c_A": [5.322, 5.037, 5.04], "angles_deg": [91.4, 90.4, 90.2], "volume_per_cation_site_A3": 33.77, "by_element": {"Ce": {"coordination": 6.5, "bond_A": 2.268, "bader_charge_e": 2.4}, "Zr": {"coordination": 6.1, "bond_A": 2.129, "bader_charge_e": 2.67}, "O": {"coordination": 3.0, "bond_A": 2.122, "bader_charge_e": -1.33}}, "mean_anion_shifts_from_fluorite_A": {"tetragonal_along_a": 0.37, "polar_along_c": 0.629, "antipolar_along_c": 0.628}, "mean_stress_in_the_plane_GPa": 1.7}, "gap_eV": {"r²SCAN+rVV10": 2.41, "HSE06": 4.0}}}}, "easiest_uniform_route": {"r²SCAN+rVV10": "with the layers changing roles or by the tetragonal structure (within 2 meV)", "r²SCAN": "with the layers changing roles or by the tetragonal structure (within 2 meV)", "PBEsol": "with the layers changing roles or by the tetragonal structure (within 2 meV)", "LDA": "with the layers changing roles", "HSE06": "with the layers changing roles or by the tetragonal structure (within 2 meV)"}, "lowest_free_path_found": {"search": "PET-MAD relaxed 14 paths, towards 3 reversed states. The one that was kept, by its r²SCAN+rVV10 top, began as the route with the layers changing roles, taken as a moving front. It has 2 high summits in PET-MAD, of which r²SCAN+rVV10 refined 1.", "barrier_meV_per_formula_unit": {"r²SCAN+rVV10": 30.8, "r²SCAN": 30.5, "PBEsol": 29.4, "LDA": 25.3, "HSE06": 30.7}, "r²SCAN+rVV10": {"barrier_eV_per_cell": 0.99, "barrier_over_the_lowest_uniform_one": 0.96, "rows_of_oxygen_at_the_top": {"under a fifth of the way": 8, "on their way": 8, "over four fifths of the way": 0}}, "top": {"r²SCAN+rVV10": {"a_b_c_A": [5.26, 5.112, 5.123], "angles_deg": [89.6, 90.2, 90.1], "volume_per_cation_site_A3": 34.43, "by_element": {"Ce": {"coordination": 7.3, "bond_A": 2.292, "bader_charge_e": 2.42}, "Zr": {"coordination": 6.4, "bond_A": 2.141, "bader_charge_e": 2.69}, "O": {"coordination": 3.2, "bond_A": 2.148, "bader_charge_e": -1.34}}, "mean_anion_shifts_from_fluorite_A": {"tetragonal_along_a": 0.299, "polar_along_c": 0.121, "antipolar_along_c": 0.093}, "mean_stress_in_the_plane_GPa": 0.3}, "gap_eV": {"r²SCAN+rVV10": 2.55, "HSE06": 4.09}}}, "changes": {"from": "ZrO2 with Ce on 6.25% of the cation sites, stress-free", "the barrier to uniform reversal by the tetragonal structure, in meV per formula unit": {"r²SCAN+rVV10": 0.9, "r²SCAN": 0.6, "PBEsol": 0.8, "HSE06": 0.3, "methods_agree_on_the_sign": "too close to tell"}, "the barrier to uniform reversal with the layers changing roles, in meV per formula unit": {"r²SCAN+rVV10": 0.0, "r²SCAN": -0.1, "PBEsol": 0.0, "LDA": 0.0, "HSE06": -0.2, "methods_agree_on_the_sign": "too close to tell"}, "the barrier to uniform reversal across the cation planes, in meV per formula unit": {"r²SCAN+rVV10": 3.5, "r²SCAN": 2.7, "PBEsol": 3.0, "LDA": 5.7, "HSE06": 2.3, "methods_agree_on_the_sign": "yes"}, "the barrier on the lowest free path found, in meV per formula unit": {"r²SCAN+rVV10": -0.5, "r²SCAN": -0.3, "PBEsol": -0.4, "LDA": -0.5, "HSE06": 0.1, "methods_agree_on_the_sign": "too close to tell"}, "the polarisation that reverses by the tetragonal structure, in μC/cm²": {"r²SCAN+rVV10": -0.1, "r²SCAN": -0.1, "PBEsol": 0.0, "LDA": 0.0, "methods_agree_on_the_sign": "too close to tell"}, "the polarisation that reverses across the cation planes, in μC/cm²": {"r²SCAN+rVV10": 0.0, "r²SCAN": 0.0, "PBEsol": 0.0, "LDA": 0.0, "methods_agree_on_the_sign": "too close to tell"}}, "r²SCAN+rVV10_structure_at_the_top_with_the_layers_changing_roles": {"cell_A": [[10.523, 0.043, 0.018], [-0.054, 10.219, 0.018], [-0.054, 0.043, 10.238]], "fractional_positions": {"Ce": "0.0021 0.0012 0.0219; 0.2459 0.5011 0.2701", "Zr": "0.0070 0.9990 0.5252; 0.9919 0.2576 0.2801; 0.9939 0.2574 0.7751; 0.0019 0.5006 0.0228; 0.0078 0.4970 0.5277; 0.9898 0.7558 0.2765; 0.9935 0.7508 0.7715; 0.2439 0.9977 0.2774; 0.2462 0.9985 0.7733; 0.2570 0.2502 0.0199; 0.2594 0.2546 0.5263; 0.2452 0.4986 0.7764; 0.2583 0.7583 0.0261; 0.2559 0.7557 0.5283; 0.5075 0.9979 0.0264; 0.5084 0.9974 0.5279; 0.4938 0.2504 0.2755; 0.4956 0.2535 0.7766; 0.5066 0.4953 0.0274; 0.5070 0.4990 0.5275; 0.4938 0.7566 0.2784; 0.4923 0.7531 0.7783; 0.7438 0.9997 0.2776; 0.7427 0.9936 0.7772; 0.7563 0.2536 0.0282; 0.7570 0.2547 0.5280; 0.7423 0.4976 0.2777; 0.7420 0.4960 0.7768; 0.7537 0.7491 0.0262; 0.7563 0.7536 0.5255", "O": "0.1640 0.1168 0.1321; 0.0840 0.1089 0.3744; 0.1666 0.1088 0.6233; 0.1015 0.1219 0.8734; 0.0983 0.3677 0.1454; 0.1393 0.3631 0.4040; 0.1052 0.3693 0.6507; 0.1484 0.3714 0.8991; 0.1535 0.6162 0.1167; 0.0860 0.6183 0.3845; 0.1623 0.6131 0.6294; 0.0840 0.6080 0.8713; 0.1096 0.8646 0.1542; 0.1478 0.8710 0.4022; 0.1028 0.8687 0.6488; 0.1472 0.8672 0.8945; 0.4122 0.1342 0.1311; 0.3358 0.1433 0.3777; 0.4145 0.1384 0.6304; 0.3448 0.1374 0.8795; 0.3595 0.3750 0.1407; 0.4002 0.3810 0.4005; 0.3541 0.3833 0.6481; 0.3984 0.3848 0.8946; 0.4080 0.6352 0.1336; 0.3447 0.6478 0.3867; 0.4124 0.6374 0.6335; 0.3365 0.6414 0.8804; 0.3551 0.8823 0.1498; 0.3978 0.8897 0.3977; 0.3547 0.8827 0.6491; 0.3961 0.8839 0.8991; 0.6599 0.1116 0.1313; 0.5878 0.1110 0.3810; 0.6647 0.1119 0.6314; 0.5927 0.1129 0.8813; 0.6043 0.3654 0.1474; 0.6472 0.3669 0.3978; 0.6043 0.3674 0.6476; 0.6461 0.3673 0.8980; 0.6583 0.6104 0.1309; 0.5882 0.6123 0.3810; 0.6625 0.6120 0.6310; 0.5876 0.6124 0.8822; 0.6024 0.8662 0.1466; 0.6463 0.8677 0.3974; 0.6035 0.8668 0.6487; 0.6440 0.8663 0.8979; 0.9024 0.1449 0.1390; 0.8361 0.1409 0.3833; 0.9164 0.1436 0.6288; 0.8440 0.1315 0.8843; 0.8504 0.3879 0.1472; 0.8945 0.3875 0.3993; 0.8546 0.3857 0.6496; 0.8953 0.3770 0.8996; 0.9096 0.6410 0.1301; 0.8351 0.6425 0.3775; 0.9111 0.6407 0.6268; 0.8382 0.6295 0.8846; 0.8485 0.8799 0.1507; 0.8965 0.8857 0.3973; 0.8524 0.8866 0.6444; 0.8886 0.8719 0.8920"}}, "run_times": ["tighter r²SCAN+rVV10 relaxations of the phases in our DFT code, 6 runs (96 atoms): 50 to 156 s each on 8 vCPUs (AMD EPYC, Intel Xeon).", "one route's r²SCAN+rVV10 relaxations and elastic bands in our DFT code, with starts and steps from PET-MAD, 3 runs (96 atoms): 874 to 2,227 s each on 8 vCPUs (Intel Xeon).", "a search for paths with PET-MAD, and its r²SCAN+rVV10 saddles in our DFT code, 2 runs (96 atoms): 950 to 1,675 s each on 16 vCPUs (AMD EPYC).", "r²SCAN+rVV10 single points in our DFT code, with a search for lower electronic states and Bader charges (96 atoms): 1,251 s on 8 vCPUs (AMD EPYC).", "the phases, bands and saddle relaxed again in r²SCAN, in our DFT code, with steps from PET-MAD, 2 runs (96 atoms): 85 to 1,874 s each on 8 vCPUs (AMD EPYC, Intel Xeon).", "tighter r²SCAN relaxations of the phases in our DFT code, 2 runs (96 atoms): 53 to 150 s each on 8 vCPUs (AMD EPYC, Intel Xeon).", "r²SCAN single points in our DFT code, with a search for lower electronic states (96 atoms): 655 s on 8 vCPUs (AMD EPYC).", "the phases, bands and saddle relaxed again in PBEsol, in our DFT code, with steps from PET-MAD, 2 runs (96 atoms): 67 to 2,237 s each on 8 vCPUs (AMD EPYC, Intel Xeon).", "tighter PBEsol relaxations of the phases in our DFT code, 2 runs (96 atoms): 37 to 192 s each on 8 vCPUs (AMD EPYC).", "PBEsol single points in our DFT code, with a search for lower electronic states (96 atoms): 402 s on 8 vCPUs (AMD EPYC).", "the phases, bands and saddle relaxed again in LDA, in our DFT code, with steps from PET-MAD, 2 runs (96 atoms): 69 to 952 s each on 8 vCPUs (AMD EPYC).", "tighter LDA relaxations of the phases in our DFT code, 2 runs (96 atoms): 33 to 209 s each on 8 vCPUs (AMD EPYC).", "LDA single points in our DFT code, with a search for lower electronic states (96 atoms): 322 s on 8 vCPUs (AMD EPYC).", "HSE06 single points in our DFT code, with a search for lower electronic states, 2 runs (96 atoms): 80 to 89 s each on one H100.", "r²SCAN+rVV10 single points in our DFT code, with a search for lower electronic states and Berry phases (96 atoms): 1,982 s on 8 vCPUs (AMD EPYC).", "r²SCAN single points in our DFT code, with a search for lower electronic states and Berry phases (96 atoms): 4,091 s on 8 vCPUs (Intel Xeon).", "PBEsol single points in our DFT code, with a search for lower electronic states and Berry phases (96 atoms): 2,200 s on 8 vCPUs (Intel Xeon).", "LDA single points in our DFT code, with a search for lower electronic states and Berry phases (96 atoms): 1,192 s on 8 vCPUs (AMD EPYC)."]}